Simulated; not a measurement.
{"formula": "B4C", "space_group": "R-3m", "property": "sound speeds, the Debye temperature, and rough estimates of the thermal conductivity", "method": {"name": "Christoffel's equation for sound, starting from the crystal as relaxed in LAK", "program": "VASP 6.6.1", "run_in": "LAK", "by_quantity": ["Debye temperature, longitudinal speed of sound, transverse speed of sound: LAK, from the elastic constants"], "in_general": "The elastic constants, from strained cells in the ground state's own method, give the speeds and the Debye temperature. Cahill's model gives the conductivity of a glass, and Slack's formula a rough one for the crystal, with no scattering calculated and the anharmonicity guessed from Poisson's ratio. In our test on 51 measured crystals, with r²SCAN's elastic constants, Slack's was typically off by a factor of 2.6, either way. The ground state's own program gives the stresses. Our own scripts fit the elastic constants to them, and apply the published formulas.", "caveats": ["This is the ideal B₁₂(CCC) structure that was first published. Real boron carbide has mostly B₁₁C icosahedra and C–B–C chains, and a model of that is calculated apart."]}, "structure": {"cell": {"a": 5.655, "c": 12.12}, "sites": [["B", "18h", 0.1078, 0.8922, 0.3862], ["B", "18h", 0.1662, 0.8338, 0.1404], ["C", "3a", 0, 0, 0], ["C", "6c", 0, 0, 0.1096]], "relaxed_in": "LAK", "starting_structure": "a calculated one from the Materials Project"}, "values": {"longitudinal_sound_speed_of_a_polycrystal_in_km/s": 14.17, "shear_sound_speed_of_a_polycrystal_in_km/s": 8.97, "Debye_mean_of_the_sound_speeds_in_km/s": 9.83, "highest_sound_speed_in_any_direction_in_km/s": 15.05, "lowest_sound_speed_in_any_direction_in_km/s": 8.02, "acoustic_impedance_of_a_polycrystal_in_MRayl": 34.9, "Debye_temperature_from_the_elastic_constants_in_K": 1498, "least_lattice_thermal_conductivity_at_300_K_by_Cahill's_model_in_W/(m_K)": 1.85, "lattice_thermal_conductivity_at_300_K_by_Slack's_formula_in_W/(m_K)": 97.7}, "notes_on_the_results": {"notes": ["Sound, from the elastic constants by VASP's LAK: in a polycrystal 14.17 km/s lengthwise and 8.97 in shear, from a bulk modulus of 231 GPa, a shear modulus of 198 GPa and a density of 2.46 g/cm³. Its acoustic impedance is 34.9 MRayl.", "The three waves' speeds in km/s are 14.70, 9.47 and 8.02 along a; 15.05, 8.13 and 8.13 along c. Over all directions they range from 8.02 to 15.05.", "Debye temperature: 1498 K, from a mean speed of 9.83 km/s, which is over the single crystal's directions and weights the slowest waves most.", "Cahill's model gives 1.85 W/(m K) at 300 K for the conductivity that its lattice would have as a glass, which is roughly the least that it could have.", "Slack's formula gives 98 W/(m K) at 300 K, for 15 atoms in the primitive cell and a Grüneisen parameter of 1.17, which is only guessed from Poisson's ratio, 0.17. No scattering of phonons was calculated."]}, "run_times": {"this_calculation": ["The learned potential PET-OMat, finite-difference Hessian to precondition DFT's relaxation, 5 runs (15 atoms): 9 to 12 s each on 4 vCPUs, summing to 52 s.", "VASP, LAK relaxation in a fixed cell for the elastic constants, 4 runs (15 atoms, 175 k-points): from 1.9 min (3 steps) to 2.9 min (4 steps) on 16 vCPUs (AMD EPYC), summing to 9.5 min.", "VASP, LAK relaxation in a fixed cell for the elastic constants (15 atoms, 175 k-points, 2 steps): 70 s on 4 vCPUs (AMD EPYC).", "Together these used 2.7 vCPU-hours."]}}